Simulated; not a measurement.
{"formula": "ZnMnF4", "space_group": "C2/c", "property": "band gap and magnetic moments under pressure", "method": {"name": "r²SCAN+U (U = 1.7 eV on Mn), from cells of slightly less and more volume with the shape and atoms relaxed, at 0 K", "program": "dft", "known_error": "In our tests of r²SCAN on nine mostly stiff crystals without moments, the gap's dE/d ln V was on average 1.0 eV from the measured one and its dE/dP 7 meV per GPa, though a soft crystal's error per GPa can be many times that, and those tests say nothing of a magnet's slopes."}, "notes": ["The remaining notes are on the crystal's structure and ground state.", "In our tests on five chlorides and bromides, the gap in r²SCAN with a U was up to 1.5 eV too narrow. We have tested no fluoride, whose gap may be several eV too narrow.", "r²SCAN+U can choose the wrong magnetic order, or give one to a crystal that really has none."], "caution": "Some of these results are doubtful; see the notes after them.", "values": {"gap_slope_with_pressure_meV_per_GPa": null, "gap_slope_with_log_volume_eV": null, "least_direct_gap_slope_with_log_volume_eV": null, "log_moment_slope_with_log_volume": 0.08, "hydrostatic_bulk_modulus_GPa": 63.1}, "structure": {"cell": {"a": 11.103, "b": 5.286, "c": 5.118, "beta": 112.08}, "sites": [["Zn", "4e", 0, 0.2046, 0.25], ["Mn", "4c", 0.25, 0.25, 0], ["F", "8f", 0.1116, 0.0738, 0.6484], ["F", "8f", 0.1366, 0.4216, 0.2167]], "relaxed_in": "r²SCAN+U (U = 1.7 eV on Mn)", "starting_structure": "a calculated one from the Alexandria database"}, "ground_state": {"method": "r²SCAN+U", "program": "dft", "energy_above_hull_meV_per_atom": 50, "band_gap_eV": 3.36, "magnetic_order": "antiferromagnetic"}, "notes_on_the_results": {"notes": ["With 2% less and more volume (steps of 0.02 in ln V), and the shape and atoms relaxed, in the same magnetic order, the pressure changes by +1.17 and −1.36 GPa, which is a bulk modulus of 63.1 GPa. Each 1% of volume changes a by 0.29%, b by 0.55% and c by 0.16%, and the angles too.", "The r²SCAN+U gap changes by +135 meV when squeezed and by −90 meV when stretched. Those make no single slope. The squeezed side alone gives a dE/d ln V of −6.75 eV and the stretched side −4.51, and neither counts as a result.", "The least direct gap changes by +106 meV when squeezed and by −79 meV when stretched. Those make no single slope. The squeezed side alone gives a dE/d ln V of −5.31 eV and the stretched side −3.94, and neither counts as a result.", "The integral of the spin density's size, which is 0.82 μB per atom, changes by −0.16% when squeezed and by +0.15% when stretched, so d ln m/d ln V is 0.08.", "The remaining notes are on the crystal's structure and ground state.", "Another structure of this formula, one from Alexandria in space group P2_1/c, lies 47 meV per atom below the crystal."]}, "run_times": {"this_property": ["r²SCAN+U relaxation in a fixed cell, 9 runs (12 atoms, 294 k-points, spin-polarised): from 20 s to 60 s (both of those: 3 steps) on 16 vCPUs, summing to 6.3 min.", "r²SCAN+U single point with band energies, 3 runs (12 atoms, 294 k-points, bands at 132 k-points, spin-polarised): 13 to 16 s each on 16 vCPUs (AMD EPYC), summing to 43 s.", "Together these used 1.9 vCPU-hours."]}}